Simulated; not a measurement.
{"formula": "Na2S·5H2O", "space_group": "Cmcm", "property": "dielectric response", "method": {"name": "r²SCAN perturbation theory for the field, and r²SCAN+rVV10 finite displacements for the vibrations, at 0 K", "program": "dft"}, "notes": ["Harmonic stretches of bonds to H lie several per cent above the real ones.", "Any group that turns in the real crystal, and would add to the static permittivity, is held here in one orientation.", "The indices and the reflectance, at normal incidence, hold well below the gap and above the vibrations, and the polarisability is by Clausius and Mossotti's relation. A single permittivity is a mean over directions, and the single index and the reflectance follow from the mean electronic permittivity. The principal indices are listed lowest first, and the birefringence is their spread.", "Tensors have x along a and y in the plane of a and b, and a Born tensor is that of the atom at its site's listed position, with a row for each direction of the field. An element's sites are numbered in the structure's order.", "The listed frequencies are harmonic, at Γ and transverse, with each degenerate set given once. Stability away from Γ wasn't calculated.", "The remaining notes are on the crystal's structure and ground state.", "The gap in r²SCAN+rVV10 is typically 20 to 30% too narrow, by our tests."], "structure": {"cell": {"a": 6.375, "b": 12.357, "c": 8.562}, "sites": [["Na", "4a", 0, 0, 0], ["Na", "4c", 0, 0.4546, 0.25], ["O", "4c", 0, 0.0919, 0.25], ["O", "16h", 0.2404, 0.3774, 0.074], ["H", "8g", 0.1237, 0.1386, 0.25], ["H", "16h", 0.1725, 0.3512, 0.5218], ["H", "16h", 0.1863, 0.1848, 0.6206], ["S", "4c", 0, 0.6867, 0.25]], "relaxed_in": "r²SCAN+rVV10", "starting_structure": "a measured one from the Crystallography Open Database"}, "values": {"static_permittivity": 5.57, "electronic_permittivity": 2.59, "ionic_permittivity": 2.98, "refractive_index": 1.61, "principal_refractive_indices": [1.538, 1.637, 1.65], "birefringence": 0.111, "reflectance_below_the_gap": 0.055, "electronic_polarisability_Å3_per_formula_unit": 13.9, "static_permittivity_tensor": [[6.87, 0, 0], [0, 3.93, 0], [0, 0, 5.9]], "electronic_permittivity_tensor": [[2.68, 0, 0], [0, 2.37, 0], [0, 0, 2.72]], "born_charges_e": [{"site": "Na1", "mean": 1.08, "tensor": [[1.01, 0, 0], [0, 1.24, 0.04], [0, 0.06, 0.98]]}, {"site": "Na2", "mean": 1.08, "tensor": [[0.98, 0, 0], [0, 1.27, 0], [0, 0, 1.01]]}, {"site": "O1", "mean": -1.06, "tensor": [[-1.72, 0, 0], [0, -0.62, 0], [0, 0, -0.85]]}, {"site": "O2", "mean": -1.19, "tensor": [[-1.16, 0.23, -0.51], [0.16, -0.94, 0.15], [-0.5, 0.21, -1.48]]}, {"site": "H1", "mean": 0.52, "tensor": [[1.04, 0.29, 0], [0.22, 0.19, 0], [0, 0, 0.34]]}, {"site": "H2", "mean": 0.59, "tensor": [[0.54, 0.14, -0.47], [0.11, 0.17, -0.13], [-0.45, -0.18, 1.05]]}, {"site": "H3", "mean": 0.56, "tensor": [[0.57, -0.46, -0.29], [-0.34, 0.58, 0.36], [-0.31, 0.5, 0.55]]}, {"site": "S", "mean": -1.97, "tensor": [[-2.14, 0, 0], [0, -1.5, 0], [0, 0, -2.26]]}], "infrared_active_frequencies_cm-1": [99, 102, 103, 121, 122, 132, 150, 152, 197, 215, 215, 224, 237, 238, 264, 268, 284, 287, 305, 316, 469, 531, 611, 647, 657, 719, 724, 727, 797, 817, 847, 1581, 1583, 1586, 1606, 3313, 3314, 3340, 3349, 3354, 3459, 3535, 3541], "permittivity_that_each_adds": [0.02, 0.32, 0.0, 0.22, 0.37, 0.04, 0.12, 0.0, 0.38, 0.11, 0.0, 0.06, 0.05, 0.28, 0.1, 0.01, 0.0, 0.1, 0.02, 0.05, 0.11, 0.18, 0.15, 0.07, 0.03, 0.0, 0.01, 0.01, 0.0, 0.0, 0.0, 0.0, 0.0, 0.0, 0.0, 0.01, 0.01, 0.02, 0.03, 0.06, 0.0, 0.02, 0.0], "other_optical_frequencies_cm-1": [87, 97, 108, 109, 111, 130, 146, 149, 152, 175, 176, 185, 186, 188, 192, 211, 212, 214, 236, 251, 256, 273, 276, 284, 288, 456, 501, 520, 525, 540, 555, 571, 579, 618, 620, 622, 658, 694, 709, 721, 755, 759, 791, 853, 1557, 1578, 1640, 1655, 1660, 1684, 3294, 3304, 3319, 3337, 3345, 3356, 3358, 3373, 3379, 3410, 3501, 3535], "highest_polar_longitudinal_frequency_cm-1": 3582}, "ground_state": {"method": "r²SCAN+rVV10", "program": "dft", "energy_above_hull_meV_per_atom": 0, "magnetic_order": "none"}, "notes_on_the_results": {"notes": ["Light that passes straight through the layers has indices of 1.637 and 1.650, which differ by 0.013.", "For a field straight across the layers the static permittivity is 3.93. Of the 2.98 that the ions add to the mean permittivity, 0.38 comes from the vibration at 197 cm⁻¹ (kinetic energy 55% S and 36% Na), 0.37 from that at 122 cm⁻¹ (36% Na, 34% O and 27% S) and 0.32 from that at 102 cm⁻¹ (50% O, 27% S and 17% Na). The polar vibrations' mean frequency, weighted by what each adds and taken over inverse squares, is 168 cm⁻¹.", "The lowest optical vibration's kinetic energy is 60% O and 35% Na, and the highest one's 94% H.", "The structure's symmetry forbids piezoelectricity."], "on_the_method": {"known_error": "In our tests against measurements, in r²SCAN, electronic permittivities of main-group and closed-shell compounds were typically 4% too high (65 crystals), and static ones under 20 were 4% off (85, mostly measured at room temperature), but no tested crystal was molecular or hydrogen-bonded."}}, "run_times": {"this_property": ["r²SCAN+rVV10 finite-difference Γ-point phonons with their ground state (36 atoms, 36 k-points): 2.1 min on 16 vCPUs (AMD EPYC).", "r²SCAN DFPT permittivity and Born charges with their ground state (36 atoms, 36 k-points, further k-points of its own for the field's response): 20 s on 16 vCPUs (AMD EPYC).", "Together these used 40 vCPU-minutes."]}}